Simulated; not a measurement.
{"formula": "Co3O2F4", "space_group": "P2_1/c", "property": "relaxed structure and formation energy", "method": {"name": "r²SCAN+U (U = 2.3 eV on Co)", "program": "dft", "known_error": "On oxides and halides with a U in our tests, it missed measured formation enthalpies by 0.03 eV per atom and volumes by 1% on average. Its competing phases and elements may have used one too. Put on one zero, their energies agreed within 0.13 meV per atom in nine of ten, but about one magnetic run in fifty ended in another state."}, "notes": ["A learned potential took the relaxation's first steps, and DFT finished it. No distortion of lower symmetry was looked for, except any that an order of spins or orbitals brings, so the crystal may be unstable against one.", "The hull is built from a list of measured and predicted phases of these elements, in the same method. Most of those were relaxed by a learned potential and then loosely by DFT, which in a few left the potential's cell as it was.", "The energies of the metals with a U, and of O₂, F₂ and Cl₂, each have a shift that is fitted to measured formation enthalpies.", "In our tests on fluorides of Cr and Co, the method favoured the metal's higher valence by about 0.2 eV per metal atom, which bears on the energy above the hull.", "A label such as Co1 counts that element's sites, in the structure's order.", "The formation energy is relative to Co's fitted energy, O₂'s fitted energy and F₂'s fitted energy.", "In our tests on five chlorides and bromides, the gap in r²SCAN with a U was up to 1.5 eV too narrow. We have tested no fluoride, whose gap may be several eV too narrow.", "r²SCAN+U can choose the wrong magnetic order, or give one to a crystal that really has none."], "caution": "Some of these results are doubtful; see the notes after them.", "values": {"formation_energy_eV_per_atom": -1.839, "energy_above_hull_meV_per_atom": 76, "band_gap_eV": 1.4, "gap_is_direct": false, "least_direct_gap_eV": 1.45, "density_g_per_cm3": 4.86, "volume_Å3_per_atom": 10.81, "magnetic_order": "antiferromagnetic", "kind_of_order_is_decided_in_this_method": false, "net_moment_μB_per_formula_unit": 0.0, "dimensions_of_bonding": 3, "is_polar": false, "nearest_neighbours_Å": {"Co–O": 1.75, "Co–F": 2.0}, "neighbours": {"Co1": "2 O at 1.98 Å and 4 F (2 at 2.00 and 2 at 2.12 Å) [CoO₂F₄ octahedron, angles 81 to 99°]", "Co2": "2 O at 1.75 and 1.94 Å and 4 F (1 at 2.04, 1 at 2.05 and 2 at 2.06 Å) [CoO₂F₄ octahedron, uneven bonds, angles 75 to 102°]", "O": "3 Co (1 at 1.75, 1 at 1.94 and 1 at 1.98 Å)", "F1": "3 Co (1 at 2.00, 1 at 2.04 and 1 at 2.06 Å)", "F2": "3 Co (1 at 2.05, 1 at 2.06 and 1 at 2.12 Å)"}, "shortest_distances_of_other_pairs_Å": {"Co–Co": 3.04}, "lowest_mixture_of_other_formulas": [{"formula": "CoF2", "space_group": "P4_2/mnm", "share_of_atoms": 0.667, "formation_energy_eV_per_atom": -2.363, "structure_is_from": "the Materials Project"}, {"formula": "Co3O4", "space_group": "Fd-3m", "share_of_atoms": 0.259, "formation_energy_eV_per_atom": -1.309, "structure_is_from": "the Materials Project"}, {"formula": "O2", "share_of_atoms": 0.074}], "energy_above_that_mixture_meV_per_atom": 76}, "structure": {"cell": {"a": 4.547, "b": 4.616, "c": 10.301, "beta": 115.88}, "sites": [["Co", "2a", 0, 0, 0], ["Co", "4e", 0.2872, 0.0374, 0.3265], ["O", "4e", 0.033, 0.1831, 0.8336], ["F", "4e", 0.3029, 0.6865, -0.0004], ["F", "4e", 0.3832, 0.2262, 0.1692]], "relaxed_in": "r²SCAN+U (U = 2.3 eV on Co)", "before_relaxation": {"source": "a calculated one from the Materials Project", "space_group": "P2_1/c", "cell": {"a": 4.625, "b": 4.636, "c": 10.399, "beta": 116.06}, "sites": [["Co", "2a", 0, 0, 0], ["Co", "4e", 0.2852, 0.0365, 0.3261], ["O", "4e", 0.0315, 0.1863, 0.8329], ["F", "4e", 0.3068, 0.691, 0.0002], ["F", "4e", 0.3799, 0.2234, 0.1686]]}}, "notes_on_the_results": {"notes": ["Through its 2 O and 4 F, each Co shares edges with 2 Co, and corners with 8 Co (Co–O/F–Co 127 to 133°).", "Another structure of this formula, one from the Materials Project in space group Pmn2_1, lies 3 meV per atom above the crystal, which counts as a tie, and has nearly the same volume.", "Occupations of the d shells' natural orbitals, out of 1 for each spin, with U = 2.3 eV on Co: Co1, majority 1.00, 0.99 × 3, 0.95 and minority 1.00, 0.99, 0.15, 0.08, 0.05; Co2, majority 1.00 × 2, 0.99 × 2, 0.98 and minority 1.00, 0.34, 0.25, 0.22, 0.14.", "The electrons with a U may settle in several states, and this is the lowest that a search found in this cell.", "The band gap is indirect, from a point near k = (0.23, 0.21, −0.29) to a point near k = (0.3, 0.33, −0.5). The least direct gap lies at a point near k = (0.33, 0.37, −0.5). Here k is in the reciprocal axes of the conventional cell."]}, "run_times": {"relaxation_and_ground_state": ["The learned potential PET-OMat, first guess at the structure, which DFT may not use (18 atoms): 11 s on 4 vCPUs (AMD EPYC).", "r²SCAN+U single point, 6 runs (18 atoms): from 14 s (100 k-points, light settings) to 43 s (48 k-points, spin-polarised) on 4 vCPUs (AMD EPYC), summing to 2.5 min.", "r²SCAN+U single point, 22 runs (spin-polarised): from 10 s to 89 s (both of those: 18 atoms, 100 k-points, light settings) on 16 vCPUs (AMD EPYC), summing to 12 min.", "r²SCAN+U search for the lowest filling of the orbitals, 2 runs (18 atoms, 18 k-points, spin-polarised, light settings): 2.5 to 5.8 min each on 4 vCPUs (AMD EPYC).", "r²SCAN+U relaxation, 4 runs (spin-polarised): from 24 s (18 atoms, 48 k-points, 6 steps) to 40 s (18 atoms, 48 k-points, 7 steps) on 16 vCPUs (AMD EPYC), summing to 2.2 min.", "r²SCAN+U single point with band energies, 2 runs (18 atoms, 196 k-points, spin-polarised): 39 s (bands at 182 k-points) and 43 s (bands at 121 k-points) on 16 vCPUs (AMD EPYC).", "Together these used 4.8 vCPU-hours."]}}